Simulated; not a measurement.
{"title": "Electromigration: the electrons' wind on dissolved Fe as it jumps into a vacancy of Cu", "method": "Plane-wave PAW DFT, at 570 eV with a Fermi–Dirac smearing of 0.1 eV and no spin–orbit coupling, in a cell of 64 sites at the cold lattice. r²SCAN relaxed this named jump's ends, from shaken starts, and its path, by a nudged elastic band of five images, and searched its start and top for lower electronic states. Other routes through the crystal weren't searched here. On a spline through that band, and with no further relaxation, 17 images (half of them by symmetry) gave self-consistent Hamiltonians on 5×5×5 k-points, which the program projected on s, p and d orbitals on 2×2×2. The highest energy is that of a parabola through the top three. The wind is from our own script, and not from that program. It sets each Hamiltonian into the infinite crystal, solves for the scattered waves at the Fermi level (broadened by 0.06 eV) to all orders, fills them as a current would with one relaxation time for all, in both spins, and sums their work on the atom and its yielding neighbours. Between images it interpolates the Hamiltonians by a cubic, and takes more points of that wherever the force peaks. PBEsol and RPBE take the same path, scaled to each one's own volume of the crystal, and start from the same spin state. In r²SCAN we ran the images again and followed the atom's d shell. A search for lower states, which alone had fewer k-points, gave a further start at the first image and the middle one. Wherever an orbital's filling changed by over 0.2 between two images, or the shell's moment by over 0.5 μB, each one's state started a run at the other, and images were added between them unless both states lasted. The lowest state found is taken at each place, to within 2 meV. Each state has its own cubic, and a switch runs along a straight line between two Hamiltonians. This is a jump in the bulk, whereas atoms in a thin line mostly move along its boundaries and faces.", "our tests": "From cells of 64 sites to ones of 108 or 125, r²SCAN's K changed by 1 to 11% for the own atoms of Al, Cu and Mo, by 9 µΩ·cm (over half of a value near zero) for Rh's, and by 40% for Ni in NiAl. From about 100 sites to twice as many, it changed by 7% for that jump and by 4% for one of Al in CuAl2. Twice as many images changed it by 2% or less for Mn in Cu and Nb in Al3Nb, by 3 and 12 µΩ·cm (17% and nearly all, of values near zero) for Ir in IrAl and Rh in RhSi, and by 6 to 48% for Co in Cu, Rh, Ir, W and Co2Si, whose electronic state seems to switch on the way. A band of 11 images changed it by at most 5% in five crooked jumps, and twice the broadening raised Mo's by 11%. On unrelaxed jumps in PBEsol, a rough second route through the program's own linear response gave the force at the top within about 15% in Cu and Al and 35% in Mo. The single relaxation time is untested, and matters most where electrons and holes nearly cancel.", "lab check": "This method missed its lab check. Against 14 firmly measured effective charges times resistivities, nearly all in noble or simple metals, the main method had the wrong sign in 1 (sodium, whose cold cell distorted), and erred by a factor of 1.7 on average, with a wrong sign counted as tenfold. Against 14 less certain ones it had the wrong sign in 4, and the factor was 3.3. In transition metals its sign was wrong in 3 of 4. Most measurements include the direct force, and laboratories differ severalfold. We found none for Ru, Mo, Rh, Ir, W or a compound.", "host": {"formula": "Cu", "structure": "fcc", "space group": "Fm-3m (225)", "a, b and c in r²SCAN, Å": [3.576, 3.576, 3.576]}, "jump": {"sites": "from the Cu site to another", "length, Å": 2.53, "in units of a, b and c": [0.0, 0.5, 0.5]}, "result": {"about": "K is the current's work over the whole jump, divided by the jump's length, the charge e and the current density. It's negative where the atom is pushed along the electrons' flow, towards the anode, and K over the metal's resistivity is the wind's part of this jump's effective charge Z*. The field's direct force isn't in it. An element's measured Z* combines all the jumps that carry it through the crystal, and a solute's also has the flow of vacancies around it.", "the wind's coefficient K, in µΩ·cm, for a current along the jump": {"r²SCAN": -193, "PBEsol": -332, "RPBE": -297}, "K with the Fermi level 0.05 eV lower and higher, in r²SCAN": [-189, -195], "direction": "As calculated, with the current along the jump, the wind pushes it along the electrons' flow in each method, and their range is 51% of their mean. This record's doubts may reach the sign too.", "the size of its mean force at 10 MA/cm², in r²SCAN, eV/µm": 0.19, "the highest energy over the start, with no current, eV": {"r²SCAN": 0.7, "PBEsol": 0.77, "RPBE": 0.65}, "rates": {"about": "The common logarithm of (kT/h) exp(−E/kT), per second, for this jump once the vacancy is there, with the highest energy as E. The prefactor is assumed, so it may be a power of ten or two off. In our tests, larger cells changed such barriers by up to 7%, or by up to about 2.5 powers of ten at 105 °C.", "105 °C": {"r²SCAN": 3.6, "PBEsol": 2.6, "RPBE": 4.2}, "400 °C": {"r²SCAN": 7.9, "PBEsol": 7.4, "RPBE": 8.3}}}, "along the path, in r²SCAN": {"the atom's progress along the jump at each image, Å": [0.07, 0.18, 0.3, 0.43, 0.59, 0.76, 0.93, 1.1, 1.26, 1.42, 1.59, 1.76, 1.93, 2.08, 2.22, 2.34, 2.46], "energy at each image, eV": [0.0, 0.03, 0.1, 0.21, 0.36, 0.51, 0.61, 0.68, 0.7, 0.68, 0.61, 0.51, 0.36, 0.21, 0.1, 0.03, 0.0], "K in each stretch between images, µΩ·cm": [-184, -174, -142, -149, -188, -271, -252, -254, -255, -253, -272, -187, -149, -139, -169, -177], "its nearest atoms in r²SCAN, Å": {"at the start": ["2 Cu at 2.50", "2 Cu at 2.51", "2 Cu at 2.53", "2 Cu at 2.55", "1 Cu at 2.56", "1 Cu at 2.57", "1 Cu at 2.61"], "at the top": ["4 Cu at 2.37", "2 Cu at 2.73", "2 Cu at 2.74"]}, "its moment at each image, μB": [3.0, 3.0, 3.1, 3.1, 3.1, 3.1, 3.2, 3.2, 3.2, 3.2, 3.2, 3.1, 3.1, 3.1, 3.1, 3.0, 3.0], "the whole defect's resistivity, µΩ·cm per at.%": {"by our script, with Ziman's formula, along the jump": {"at the start": 5.89, "at the middle image": 5.17}, "at the start, as a mean over directions": {"by that formula": 6.4, "by the program's own solver, in r²SCAN": 6.36}}}, "the states of the atom's d shell": {"our tests": "Our tests above were made without following the states. With that, about 30% more images changed r²SCAN's K by at most 2 µΩ·cm (4%) for Co in Cu, Rh, Ir and W. A state that no start or search reaches would still be missed.", "r²SCAN": {"self-consistent runs": 15, "switches in the path's first half": [{"the atom's progress, Å": 0.79, "made": "where the two states' energies cross or tie", "largest change in one orbital's filling (or 0.4 of that in the moment, if more)": 0.29, "its share of K, with its mirror image's, µΩ·cm": -3}]}}, "doubts": ["Some of these results are doubtful; see the notes after them."], "series": ["The electrons' wind on dissolved Fe in conductors for wiring", "The electrons' wind on atoms that jump 2.53 Å into a vacancy of Cu"], "structures, in r²SCAN": {"crystal": {"primitive vectors, Å": [[0.0, 1.7879, 1.7879], [1.7879, 0.0, 1.7879], [1.7879, 1.7879, 0.0]], "atoms, Å": ["Cu 0 0 0"], "supercell, in primitive vectors": [[4, 0, 0], [0, 4, 0], [0, 0, 4]]}, "the jump's two sites, Å": [[0.0, 0.0, 0.0], [0.0, 1.7879, 1.7879]], "the atom and its nearest at the start, from its first site": ["Fe 0.002 0.052 0.051", "Cu 1.787 0.027 1.796", "Cu -1.785 1.795 0.026", "Cu 1.798 1.802 0.012", "Cu -1.798 0.009 1.802", "Cu 0.007 1.799 -1.778", "Cu -0.008 -1.777 1.8", "Cu 1.776 -1.779 0.001", "Cu -1.779 0 -1.78", "Cu 1.786 0.008 -1.787", "Cu -1.787 -1.788 0.006", "Cu -0.001 -1.791 -1.791", "Cu 0.002 3.548 0.026", "Cu -0.002 0.027 3.548", "Cu 3.577 0.003 0.001", "Cu -3.576 0.001 0.003", "Cu 0.002 0.003 -3.574", "Cu -0.002 -3.574 0.003"], "the atom and its nearest at the top, from its first site": ["Fe 0 0.895 0.895", "Cu 1.961 1.836 -0.035", "Cu 1.961 -0.048 1.825", "Cu -1.961 -0.048 1.823", "Cu -1.961 1.836 -0.037", "Cu 0 0.038 3.484", "Cu 0 1.75 -1.696", "Cu 0 3.496 0.027", "Cu 0 -1.709 1.761", "Cu -1.763 1.772 3.52", "Cu 1.764 1.772 3.522", "Cu 1.764 0.016 -1.732", "Cu -1.765 0.016 -1.734", "Cu 1.763 3.526 1.773", "Cu -1.763 3.526 1.773", "Cu 1.762 -1.738 0.015", "Cu -1.763 -1.738 0.014", "Cu 0 3.544 3.542", "Cu 0 -1.756 -1.754"]}, "notes_on_the_results": {"doubts": ["In r²SCAN the atom's d shell abruptly changes its filling, so K is rough. The straight line between two Hamiltonians is an assumption, and these runs can't say whether a real atom has such states. ", "In r²SCAN an image's electronic state has less symmetry than its atoms. We kept to one of that state's equivalent copies, which share their K along the jump.", "The functionals differ widely here. A magnetic defect's scattering depends on how near each puts its spin-split levels to the Fermi level, so the first one's value is no surer than the others'."]}, "run_times": ["r²SCAN relaxation of the perfect crystal (1 atoms): 4 s on 8 vCPUs (AMD EPYC).", "r²SCAN relaxations and nudged elastic band in the DFT code (63 atoms): 6,930 s on 16 vCPUs (AMD EPYC).", "r²SCAN single points along a jump, with their models in local orbitals, in the DFT code (63 atoms): 4,121 s on 16 vCPUs (AMD EPYC).", "r²SCAN single points along a jump, with their models in local orbitals, in the DFT code (63 atoms): 744 s on one H100.", "PBEsol stresses of the perfect crystal, for its volume, in the DFT code (1 atoms): 5 s on 8 vCPUs (AMD EPYC).", "PBEsol single points along a jump, with their models in local orbitals, in the DFT code (63 atoms): 1,559 s on 16 vCPUs (AMD EPYC).", "RPBE stresses of the perfect crystal, for its volume, in the DFT code (1 atoms): 6 s on 8 vCPUs (AMD EPYC).", "RPBE single points along a jump, with their models in local orbitals, in the DFT code (63 atoms): 3,035 s on 16 vCPUs (AMD EPYC).", "r²SCAN residual resistivity in the DFT code (63 atoms): 215 s on 16 vCPUs (AMD EPYC)."]}